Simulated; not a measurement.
{"formula": "LaIn2Al", "space_group": "P4/mmm", "property": "Bader charges", "method": {"name": "r²SCAN, with Bader's analysis of the density", "program": "our DFT code", "known_error": "In our tests on over 100 crystals, our DFT code's and VASP's mean charges of an element differed by 0.01 e in the median, and by about 0.3 e at most, in perchlorates, where our DFT code's match a calculation with all the electrons."}, "notes": ["A Bader charge is not an oxidation state: in a salt it's usually smaller, and in an alloy it also counts how the atoms share the space.", "Our own script averages the atoms' charges, and gives any maximum of the density on a bond between two like atoms of a non-metal or metalloid to those atoms.", "Electrons between the atoms, as in an electride, count as an atom's unless the density has a maximum there."], "structure": {"cell": {"a": 4.639, "c": 4.727}, "sites": [["La", "1a", 0, 0, 0], ["In", "2e", 0, 0.5, 0.5], ["Al", "1c", 0.5, 0.5, 0]], "relaxed_in": "r²SCAN", "starting_structure": "a calculated one from the Alexandria database"}, "values": {"mean_charges_e": {"La": 1.16, "In": -0.44, "Al": -0.28}, "mean_basin_volumes_Å3": {"La": 23.3, "In": 27.2, "Al": 23.9}}, "ground_state": {"method": "r²SCAN", "program": "our DFT code", "energy_above_hull_meV_per_atom": 99, "magnetic_order": "none"}, "run_times": {"this_property": ["Our DFT code, r²SCAN single point with Bader charges (4 atoms, 1,960 k-points): 16 s on 4 vCPUs (Intel Xeon)."]}}